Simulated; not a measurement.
{"formula": "RaBi6O4(PO4)4", "space_group": "P-1", "property": "relaxed structure and formation energy", "method": {"name": "r²SCAN", "program": "dft", "known_error": "On oxides and halides in our tests, it missed measured formation enthalpies by 0.07 eV per atom and volumes by 1% on average."}, "notes": ["A learned potential took the relaxation's first steps, and DFT finished it. No distortion of lower symmetry was looked for, except any that an order of spins or orbitals brings, so the crystal may be unstable against one.", "The values with spin–orbit coupling rest on a further run, with no atom moved. All the others leave it out. In our tests on four compounds of Pb, formation energies lay 0.12 eV per atom below measured enthalpies on average without the coupling, and 0.03 below with it.", "The hull is built from a list of measured and predicted phases of these elements, in the same method. Most of those were relaxed by a learned potential and then loosely by DFT, which in a few left the potential's cell as it was.", "Without spin–orbit coupling, which lowers free atoms of Tl, Pb, Bi and Po, the cohesive energy is too high.", "A label such as Bi1 counts that element's sites, in the structure's order.", "The formation energy is relative to bcc Ra, rhombohedral Bi, black P (measured enthalpies usually start from red P or else from white P, which lies higher) and O₂ molecules.", "Our list of phases has no other structure of this formula, so none was compared.", "Nearly all the compounds of Ra from which the hull is built are copies of like elements' compounds, so a missing competing phase is likelier than usual.", "Radium has no stable isotope, so this crystal is radioactive.", "With spin–orbit coupling a gap in r²SCAN is usually too narrow, so it needn't be nearer the real one than the gap without."], "values": {"formation_energy_eV_per_atom": -2.074, "energy_above_hull_meV_per_atom": 0, "cohesive_energy_eV_per_atom": 4.83, "band_gap_eV": 4.07, "gap_is_direct": false, "least_direct_gap_eV": 4.18, "density_g_per_cm3": 7.24, "volume_Å3_per_atom": 14.24, "magnetic_order": "none", "formation_energy_with_spin_orbit_eV_per_atom": -1.977, "band_gap_with_spin_orbit_eV": 3.53, "least_direct_gap_with_spin_orbit_eV": 3.61, "dimensions_of_bonding": 3, "is_polar": false, "nearest_neighbours_Å": {"P–O": 1.53, "Bi–O": 2.14, "Ra–O": 2.75}, "neighbours": {"Ra": "10 O at 2.75 to 3.07 Å", "Bi1 and Bi2": "6 O at 2.14 to 2.88 Å [more O from 3.06 Å]", "Bi3": "8 O at 2.29 to 2.87 Å [1 more O at 3.33 Å]", "P1 and P2": "4 O at 1.53 to 1.55 Å", "O1, O4 and O8": "1 P at 1.54 to 1.55 Å and 2 Bi (1 at 2.25 to 2.51 and 1 at 2.72 to 2.88 Å)", "O2, O3 and O7": "1 P at 1.53 to 1.54 Å, 1 Bi at 2.38 to 2.58 Å and 1 Ra at 2.75 to 2.82 Å", "O5": "1 P at 1.55 Å, 2 Bi at 2.47 and 2.87 Å and 1 Ra at 3.07 Å", "O6": "3 Bi (1 at 2.14, 1 at 2.29 and 1 at 2.31 Å) and 1 Ra at 2.87 Å", "O9": "4 Bi (3 at 2.16 to 2.31 and 1 at 2.63 Å)", "O10": "1 P at 1.55 Å and 2 Bi at 2.23 and 2.77 Å"}, "shortest_distances_of_other_pairs_Å": {"Ra–P": 3.37, "Bi–Bi": 3.54, "Ra–Bi": 3.94}, "lowest_mixture_of_other_formulas": [{"formula": "Bi3O3(PO4)", "space_group": "C2/m", "share_of_atoms": 0.473, "formation_energy_eV_per_atom": -1.736, "structure_is_by_analogy": true}, {"formula": "Ra3Bi2(PO4)4", "space_group": "C2/c", "share_of_atoms": 0.269, "formation_energy_eV_per_atom": -2.62, "structure_is_by_analogy": true}, {"formula": "BiPO4", "space_group": "P2_1/c", "share_of_atoms": 0.258, "formation_energy_eV_per_atom": -2.089, "structure_is_from": "the Materials Project"}], "energy_above_that_mixture_meV_per_atom": -10}, "structure": {"cell": {"a": 7.136, "b": 7.709, "c": 9.208, "alpha": 107.93, "beta": 92.18, "gamma": 111.65}, "sites": [["Ra", "1a", 0, 0, 0], ["Bi", "2i", 0.206, 0.6916, 0.6682], ["Bi", "2i", 0.3241, 0.114, 0.5084], ["Bi", "2i", 0.4357, 0.7888, 0.0801], ["P", "2i", 0.0432, 0.2744, 0.7524], ["P", "2i", 0.3577, 0.4127, 0.266], ["O", "2i", 0.0387, 0.7734, 0.4193], ["O", "2i", 0.1349, 0.8152, 0.1669], ["O", "2i", 0.1446, 0.2953, 0.2926], ["O", "2i", 0.1529, 0.5023, 0.833], ["O", "2i", 0.1925, 0.1706, 0.7554], ["O", "2i", 0.3348, 0.9007, 0.8985], ["O", "2i", 0.3689, 0.3432, 0.092], ["O", "2i", 0.4022, 0.6368, 0.3229], ["O", "2i", 0.4387, 0.9654, 0.6313], ["O", "2i", 0.4834, 0.6249, 0.6424]], "relaxed_in": "r²SCAN", "before_relaxation": {"source": "a guess, made by putting other elements into another crystal's structure, with its cell estimated from like compounds, by learned potentials and a fit to DFT's volumes", "space_group": "P-1", "cell": {"a": 7.087, "b": 7.722, "c": 9.216, "alpha": 107.54, "beta": 92.43, "gamma": 111.68}, "sites": [["Ra", "1a", 0, 0, 0], ["Bi", "2i", 0.2039, 0.6899, 0.6687], ["Bi", "2i", 0.3243, 0.1151, 0.5066], ["Bi", "2i", 0.437, 0.7916, 0.0862], ["P", "2i", 0.0427, 0.273, 0.7517], ["P", "2i", 0.3545, 0.4121, 0.2642], ["O", "2i", 0.0438, 0.7779, 0.4197], ["O", "2i", 0.1351, 0.8174, 0.166], ["O", "2i", 0.1378, 0.2942, 0.2889], ["O", "2i", 0.1499, 0.4998, 0.8299], ["O", "2i", 0.1936, 0.1709, 0.7565], ["O", "2i", 0.3313, 0.9002, 0.8984], ["O", "2i", 0.3659, 0.3425, 0.0912], ["O", "2i", 0.3996, 0.6356, 0.3212], ["O", "2i", 0.4425, 0.9691, 0.6336], ["O", "2i", 0.4878, 0.6277, 0.6431]]}}, "notes_on_the_results": {"notes": ["Through its 10 O, Ra shares faces with 2 Bi, edges with 4 Bi and 4 P, and corners with 2 Bi. Through its 6 O, Bi1 shares edges with 1 Ra and 4 Bi, and corners with 4 P. Through its 6 O, Bi2 shares a face with 1 Bi, edges with 3 Bi, and corners with 1 Ra, 1 Bi (Bi–O–Bi 119°) and 4 P. Through its 8 O, Bi3 shares faces with 1 Ra and 1 Bi, edges with 1 Ra and 3 Bi, and corners with 1 Bi and 5 P. Through its 4 O, P1 shares an edge with 1 Ra, and corners with 7 Bi. Through its 4 O, P2 shares an edge with 1 Ra, and corners with 6 Bi.", "The relaxed crystal is itself among the listed phases, one built by analogy with a form of BaBi₆P₄O₂₀.", "No moments survive from a start with parallel spins.", "The band gap is indirect, from a point near k = (0.53, −0.17, 0.21) to Γ. The least direct gap lies at the zone-boundary point k = (0.5, 0, 0). Here k is in the reciprocal axes of the conventional cell.", "Without spin–orbit coupling, a wide gap in r²SCAN of an oxide of Bi is typically within about 10% of the measured edge of absorption."]}, "run_times": {"relaxation_and_ground_state": ["The learned potential PET-MAD, first guess at the structure, which DFT may not use (31 atoms): 10 s on 4 vCPUs (Intel Xeon).", "r²SCAN single point, 2 runs (31 atoms): 18 s (24 k-points, spin-polarised) and 38 s (100 k-points) on 16 vCPUs.", "r²SCAN single point (31 atoms, 18 k-points): 33 s on 4 vCPUs (Intel Xeon).", "r²SCAN relaxation (31 atoms, 24 k-points, 14 steps): 2.6 min on 16 vCPUs (Intel Xeon).", "r²SCAN single point with band energies, 3 runs (31 atoms, 24 k-points): from 30 s to 32 s (both of those: bands at 30 k-points) on 16 vCPUs (Intel Xeon), summing to 93 s.", "r²SCAN+SOC single point with band energies, 2 runs (31 atoms, 18 k-points): 96 s (bands at 14 k-points) and 87 min (with a search for the band edges over many further k-points) on 16 vCPUs.", "Together these used 25 vCPU-hours."]}}